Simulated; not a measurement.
{"formula": "ScCu5Zn2", "space_group": "P4/mmm", "property": "relaxed structure and formation energy", "method": {"name": "r²SCAN", "program": "dft", "known_error": "On alloys and other crystals with few anions or none in our tests, it missed measured formation enthalpies by 0.05 eV per atom and volumes by 1.5% on average. Its competing phases and elements may have used any of our builds. Put on one zero, their energies agreed within 0.13 meV per atom in nine of ten, but about one magnetic run in fifty ended in another state."}, "notes": ["A learned potential took the relaxation's first steps, and DFT finished it. No distortion of lower symmetry was looked for, except any that an order of spins or orbitals brings, so the crystal may be unstable against one.", "The hull is built from a list of measured and predicted phases of these elements, in the same method. Most of those were relaxed by a learned potential and then loosely by DFT, which in a few left the potential's cell as it was.", "In our tests the cohesive energies of 22 transition metals missed by 0.4 eV per atom on average, and a compound carries its elements' errors in proportion.", "The states at the Fermi level are averaged over about 0.1 eV.", "A label such as Cu1 counts that element's sites, in the structure's order.", "The formation energy is relative to hcp Sc (ferromagnetic in r²SCAN, unlike the real metal; the moments lower that metal by about 40 meV per Sc atom), fcc Cu and hcp Zn.", "Our list of phases has no other structure of this formula, so none was compared."], "values": {"formation_energy_eV_per_atom": -0.102, "energy_above_hull_meV_per_atom": 105, "cohesive_energy_eV_per_atom": 3.41, "band_gap_eV": 0.0, "states_at_fermi_level_per_eV_per_atom": 0.42, "unenhanced_sommerfeld_coefficient_mJ_per_K2_per_mol_of_atoms": 1.0, "density_g_per_cm3": 7.72, "volume_Å3_per_atom": 13.28, "magnetic_order": "none", "dimensions_of_bonding": 3, "is_polar": false, "nearest_neighbours_Å": {"Cu–Cu": 2.5, "Cu–Zn": 2.5, "Sc–Cu": 2.67}, "neighbours": {"Sc": "8 Cu at 2.67 Å and 6 Zn (2 at 2.97 and 4 at 2.99 Å)", "Cu1": "8 Cu at 2.50 Å and 6 Zn (2 at 2.97 and 4 at 2.99 Å)", "Cu2": "7 Cu (2 at 2.50, 1 at 2.68 and 4 at 2.99 Å), 4 Zn (2 at 2.50 and 2 at 2.67 Å) and 2 Sc at 2.67 Å", "Zn1": "8 Cu at 2.50 Å and 2 Sc at 2.97 Å", "Zn2": "10 Cu (8 at 2.67 and 2 at 2.97 Å) and 4 Sc at 2.99 Å"}, "lowest_mixture_of_other_formulas": [{"formula": "Sc2Cu7Zn3", "space_group": "Cm", "share_of_atoms": 0.75, "formation_energy_eV_per_atom": -0.251, "structure_is_from": "our own calculations"}, {"formula": "Cu3Zn", "space_group": "Pm-3m", "share_of_atoms": 0.25, "formation_energy_eV_per_atom": -0.076, "structure_is_by_analogy": true}], "energy_above_that_mixture_meV_per_atom": 105}, "structure": {"cell": {"a": 4.23, "c": 5.935}, "sites": [["Sc", "1a", 0, 0, 0], ["Cu", "1d", 0.5, 0.5, 0.5], ["Cu", "4i", 0, 0.5, 0.274], ["Zn", "1b", 0, 0, 0.5], ["Zn", "1c", 0.5, 0.5, 0]], "relaxed_in": "r²SCAN", "before_relaxation": {"source": "a calculated one from the Open Quantum Materials Database", "space_group": "P4/mmm", "cell": {"a": 4.248, "c": 5.99}, "sites": [["Sc", "1a", 0, 0, 0], ["Cu", "1d", 0.5, 0.5, 0.5], ["Cu", "4i", 0, 0.5, 0.2698], ["Zn", "1b", 0, 0, 0.5], ["Zn", "1c", 0.5, 0.5, 0]]}}, "notes_on_the_results": {"notes": ["No lower state came from starting with parallel or opposed spins."]}, "run_times": {"relaxation_and_ground_state": ["The learned potential PET-MAD, first guess at the structure, which DFT may not use (8 atoms): 11 s on 4 vCPUs (Intel Xeon).", "r²SCAN single point, 11 runs: from 9 s (8 atoms, 288 k-points, light settings) to 45 s (16 atoms, 144 k-points, spin-polarised, light settings) on 4 vCPUs (Intel Xeon), summing to 4.3 min.", "r²SCAN single point, 2 runs (16 atoms, spin-polarised, light settings): 9 s (150 k-points) and 15 s (144 k-points) on 16 vCPUs.", "r²SCAN relaxation (8 atoms, 384 k-points, 6 steps): 25 s on 4 vCPUs (Intel Xeon).", "r²SCAN single point with band energies (8 atoms, 400 k-points, bands at 207 k-points): 24 s on 4 vCPUs (Intel Xeon).", "Together these used 27 vCPU-minutes."]}}